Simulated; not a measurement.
{"formula": "Pb3O4", "space_group": "P4_2/mbc", "property": "vacancy", "of": {"defect": "Pb vacancy", "site": ["Pb", "8h", 0.1453, 0.1641, 0], "charge": 0}, "method": {"name": "r²SCAN supercell, relaxed in a fixed cell", "program": "dft", "known_error": "In 25 pure metals the vacancy's energy was 0.3 eV from the measured one on average and up to 1.1 eV off, and five vacancies other than O's in compounds with a gap were 0.2 to 1.1 eV too low; no alloy or metallic compound was checked, and of magnetic compounds only two oxides, whose O vacancies were 0.3 and 0.9 eV too high."}, "notes": ["It is in a supercell of 84 atoms that repeats every 11.1 Å.", "In the compound the chemical potential of Pb is at most its element's, and wherever it is lower, the vacancy costs less by as much.", "Only the neutral defect was calculated, though in a crystal with a gap a charged one may cost less.", "An element's sites are numbered in the order in which the structure lists them.", "The values leave out spin–orbit coupling.", "The remaining notes are on the crystal's structure and ground state.", "The gap in r²SCAN is typically 20 to 30% too narrow, by our tests."], "structure": {"cell": {"a": 8.903, "c": 6.629}, "sites": [["Pb", "4d", 0, 0.5, 0.25], ["Pb", "8h", 0.1453, 0.1641, 0], ["O", "8g", 0.329, 0.829, 0.25], ["O", "8h", 0.0946, 0.6341, 0]], "relaxed_in": "r²SCAN", "starting_structure": "a measured one from the Crystallography Open Database"}, "values": {"formation_energy_with_its_atom_put_in_its_element_eV": 5.3, "element_as": "fcc Pb (space group Fm-3m)", "change_of_net_moment_muB": 0.0}, "ground_state": {"method": "r²SCAN", "program": "dft", "energy_above_hull_meV_per_atom": 0, "magnetic_order": "none"}, "notes_on_the_results": {"notes": ["Of the sites that DFT relaxed, the cheapest is Pb2. With no atom moved, it would take 6.56 eV in a run without spin, and perhaps far less with spin.", "Relaxing moves the nearest atoms: 3 O by up to 0.38 Å outwards. That counts only the distance from the site, and the whole move is up to 1.52 Å. The distances that shorten by 0.4 Å or more, to under 3.6 Å, are 1 O–Pb from 3.78 to 2.12 Å, 1 Pb–Pb from 3.85 to 3.36 Å, 1 O–Pb from 3.78 to 3.12 Å, 1 O–Pb from 3.78 to 3.34 Å, 1 O–Pb from 3.90 to 3.50 Å, 1 O–O from 3.25 to 2.75 Å and 1 more, which may include new bonds. One further Pb atom moves by 0.7 Å.", "The crystal's gap in r²SCAN is 1.53 eV, and the vacancy leaves 2.0 empty states in it, about 0.8 eV above the valence band.", "A learned potential (PET-OMat) gave DFT its first guesses, and found no other low minimum by pushing the atoms around this vacancy. From the undistorted crystal, DFT reached the same energy. Six further starting structures for DFT, on two of the sites, had a new bond between two of the vacancy's anions. Those gave no clearly lower form. Also relaxed: another Pb2 from its first guess, 0.04 eV higher (its largest move is O's 1.53 Å and its shortest new contact is O–Pb at 2.13 Å); Pb2 from a starting structure with bonded anions, 0.34 eV higher (its largest move is O's 1.13 Å and its shortest new contact is O–O at 1.45 Å); another Pb2 from a starting structure with bonded anions, 0.37 eV higher (its largest move is O's 1.14 Å and its shortest new contact is O–O at 1.45 Å); Pb2 from a starting structure with bonded anions, 0.48 eV higher; another Pb2 from a starting structure with bonded anions, 0.52 eV higher; Pb2 from a starting structure with bonded anions, 0.54 eV higher. A further site was relaxed only with that potential, which puts Pb1 higher, though it can misrank them.", "The remaining notes are on the crystal's structure and ground state.", "The crystal's relaxation began in space group Pbam with 28 atoms in the primitive cell, and ended within 0.03 Å of the higher symmetry of space group P4_2/mbc."]}, "run_times": {"this_property": ["The learned potential PET-OMat, relaxations of a supercell with a vacancy (83 atoms, 3 defect positions): 2.3 min on 16 vCPUs (AMD EPYC).", "r²SCAN relaxation in a fixed cell, 11 runs (4 k-points): from 62 s (84 atoms, 9 steps) to 2.7 min (83 atoms, 18 steps) on 16 vCPUs (AMD EPYC), summing to 18 min.", "r²SCAN single point, 25 runs: from 24 s to 73 s (both of those: 83 atoms, 4 k-points, spin-polarised) on 16 vCPUs, summing to 20 min.", "r²SCAN single point, 2 runs (28 atoms): 15 s (12 k-points) and 30 s (36 k-points) on 4 vCPUs (AMD EPYC).", "Together these used 11 vCPU-hours.", "Its runs, timed or not, include those on the perfect crystal, but not any shared ones behind its element's energy."]}}